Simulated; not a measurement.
{"formula": "Sr2ScIrO6", "space_group": "C2/m", "property": "lattice thermal conductivity", "of": {"temperature_K": 300}, "method": {"name": "harmonic phonons by finite displacements in r²SCAN", "program": "Our DFT code for the forces and phonopy 4.13 for the interpolation, with our own scripts for the force constants and sums", "known_error": "In our tests of r²SCAN, 11 of 136 crystals with a measured structure had an imaginary mode, and in 7 crystals whose lowest mode was at 20i to 73i cm⁻¹, VASP's lay within 9 cm⁻¹ of it."}, "notes": ["The electrons are smeared by 0.15 eV, which weakens any anomaly that comes from the Fermi surface.", "The k-points can move a metal's low modes far: in our tests a denser mesh raised one by half in one metal, and made a large imaginary one real in another.", "The spectrum is that of this magnetic state, and weak moments that the real metal lacks could hide an instability.", "Wavevectors q are in the reciprocal axes of the conventional cell.", "The values leave out spin–orbit coupling.", "The remaining notes are on the crystal's structure and ground state.", "Without a U, r²SCAN can turn an insulating oxide or halide with moments into a metal.", "The magnetic orders were compared without spin–orbit coupling, which is strong on Ir, and can change which is lowest.", "r²SCAN can give a metal moments that are too large, or that the real one lacks, and can choose the wrong order."], "caution": "Some of these results are doubtful; see the notes after them.", "structure": {"cell": {"a": 9.757, "b": 5.629, "c": 5.68, "beta": 125.43}, "sites": [["Sr", "4i", 0.2491, 0, 0.746], ["Sc", "2a", 0, 0, 0], ["Ir", "2d", 0, 0.5, 0.5], ["O", "4i", 0.2573, 0, 0.2042], ["O", "8j", 0.0279, 0.2563, 0.2854]], "relaxed_in": "r²SCAN", "starting_structure": "a calculated one from the Materials Project"}, "values": {"conductivity_W_per_m_K": null}, "ground_state": {"method": "r²SCAN", "program": "our DFT code", "energy_above_hull_meV_per_atom": 0, "magnetic_order": "ferromagnetic"}, "notes_on_the_results": {"notes": ["No conductivity was calculated, since the Boltzmann equation needs every phonon to be real.", "There are imaginary modes at 1 of the 6 wavevectors that were calculated. The lowest calculated mode is 42i cm⁻¹ at the zone-boundary point q = (1, 0, 0). It has 62% of its kinetic energy on O and 38% on Sr. O moves furthest. So in r²SCAN the crystal would distort at 0 K, but that functional can invent such a mode in a magnetic metal. In our test it gave a stable ferromagnet (hcp Co) a mode of about 250i cm⁻¹ in two codes, where PBEsol has a real one at 266 cm⁻¹.", "The remaining notes are on the crystal's structure and ground state.", "By the formula's charges, its Ir has four 5d electrons, and in an octahedron spin–orbit coupling usually leaves such an ion with no moment (J = 0). So the real crystal may well have no moments on Ir, and no order of them. In our tests K₂OsBr₆ and Ba₂YIrO₆ kept their moments even with the coupling, though both are really non-magnetic (Warzanowski et al., doi:10.1103/PhysRevB.108.125120, 2023; and Hammerath et al., arXiv:1707.06027, 2017)."]}, "run_times": {"this_property": ["Our DFT code, r²SCAN single point, 97 runs (spin-polarised): from 18 s (10 atoms, 8×8×8 k-mesh) to 2.6 min (20 atoms, 720 k-points) on 16 vCPUs (AMD EPYC), summing to 1.7 h.", "phonopy, phonon spectrum and thermal properties from given force constants (10 atoms): 2 s on 4 vCPUs (AMD EPYC).", "phonopy, phonon density of states from given force constants (10 atoms): 2 s on 4 vCPUs (AMD EPYC).", "Together these used 27 vCPU-hours."]}}